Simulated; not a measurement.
{"formula": "Ca2Rh3Ir2B4", "space_group": "Fmmm", "property": "electric field gradients and quadrupole couplings", "method": {"name": "r²SCAN", "program": "dft", "known_error": "These runs use's own PAW data, which differ from the ground state's."}, "notes": ["The gradients are for atoms at rest. Vzz is the tensor's principal value of largest size. A coupling is the size of eQVzz/h, for the isotope's tabulated quadrupole moment Q (Stone, IAEA, INDC(NDS)-0833, 2021). A site's number counts its element's sites in the structure's order.", "Spin–orbit coupling is left out, which can move the gradients at and beside Ir. In our tests it moved some heavy elements' by next to nothing, and Bi's in Bi₂Se₃ by over half."], "caution": "Some of these results are doubtful; see the notes after them.", "values": {"sites": {"Ca": {"Vzz_1e21_V_per_m2": -2.83, "asymmetry": 0.84, "isotope": "43Ca", "quadrupole_coupling_size_MHz": 2.8, "highest_NQR_line_MHz": 0.554}, "Rh1": {"Vzz_1e21_V_per_m2": 4.31, "asymmetry": 0.43}, "Rh2": {"Vzz_1e21_V_per_m2": 7.72, "asymmetry": 0.13}, "Ir": {"Vzz_1e21_V_per_m2": 17.3, "asymmetry": 0.14, "Vzz_axis": "at 81° to its shortest bond (to B)", "isotope": "191Ir", "quadrupole_coupling_size_MHz": 341, "highest_NQR_line_MHz": 171}, "B": {"Vzz_1e21_V_per_m2": 0.67, "asymmetry": 0.36, "isotope": "11B", "quadrupole_coupling_size_MHz": 0.658, "highest_NQR_line_MHz": 0.336}}}, "structure": {"cell": {"a": 5.516, "b": 9.763, "c": 11.229}, "sites": [["Ca", "8i", 0, 0, 0.3586], ["Rh", "4a", 0, 0, 0], ["Rh", "8f", 0.25, 0.25, 0.25], ["Ir", "8e", 0.25, 0.25, 0], ["B", "16m", 0, 0.1632, 0.1294]], "relaxed_in": "r²SCAN", "starting_structure": "a calculated one from the Open Quantum Materials Database"}, "ground_state": {"method": "r²SCAN", "program": "dft", "energy_above_hull_meV_per_atom": 52, "magnetic_order": "none"}, "notes_on_the_results": {"notes": ["Among the atoms of Ir, Vzz lies along 2 different directions.", "By Löwdin's projections in the DFT code, Ir's d orbitals hold 7.89 electrons, and dxy + dx²−y² − (dxz + dyz)/2 − dz² is −0.36, with z along the axis of Vzz. These counts move charge from anions to cations, so they compare only between sites with like neighbours, and to about 0.03 electron. A positive imbalance makes Vzz more positive, but uneven p orbitals, which aren't counted, often outweigh it.", "The gradient at Ir is less sure than the known error says.", "At Ca, Rh1, Rh2 and B, a coarser mesh of k-points may change the gradient by up to a quarter, or by 0.04 × 10²¹ V/m² where it is small.", "Where the asymmetry is near 1, Vzz's sign and axis say little."]}, "run_times": {"this_property": ["r²SCAN single point with electric field gradients (11 atoms, 1,372 k-points): 96 s on 4 vCPUs (Intel Xeon).", "r²SCAN single point with electric field gradients on a coarser k-mesh as a check (11 atoms, 675 k-points): 39 s on 4 vCPUs (Intel Xeon).", "r²SCAN single point (11 atoms, 675 k-points): 21 s on 16 vCPUs (Intel Xeon).", "Together these used 15 vCPU-minutes."]}}